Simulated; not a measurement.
{"formula": "Sc2NiIr5B2", "space_group": "P4/mbm", "property": "electric field gradients and quadrupole couplings", "method": {"name": "r²SCAN", "program": "our DFT code", "known_error": "These runs use our DFT code's usual PAW data, as the ground state did."}, "notes": ["The gradients are for atoms at rest. Vzz is the tensor's principal value of largest size. A coupling is the size of eQVzz/h, for the isotope's tabulated quadrupole moment Q (Stone, IAEA, INDC(NDS)-0833, 2021). A site's number counts its element's sites in the structure's order.", "Spin–orbit coupling is left out, which can move the gradients at and beside Ir. In our tests it moved some heavy elements' by next to nothing, and Bi's in Bi₂Se₃ by over half.", "The gradients are those of the magnetic state, whose order, uneven filling of the orbitals or slight distortion can give a site a gradient or an asymmetry that the structure's symmetry forbids. Where it makes a site's atoms differ, the largest is given. An NQR line leaves out the hyperfine field of that order, which would split it.", "The remaining notes are on the crystal's structure and ground state.", "r²SCAN can give a metal moments that are too large, or that the real one lacks, and can choose the wrong order."], "caution": "Some of these results are doubtful; see the notes after them.", "structure": {"cell": {"a": 9.354, "c": 2.988}, "sites": [["Sc", "4g", 0.1766, 0.6766, 0], ["Ni", "2a", 0, 0, 0], ["Ir", "2c", 0, 0.5, 0.5], ["Ir", "8j", 0.0693, 0.2147, 0.5], ["B", "4g", 0.3734, 0.8734, 0]], "relaxed_in": "r²SCAN", "starting_structure": "a calculated one from the Materials Project"}, "values": {"sites": {"Sc": {"Vzz_1e21_V_per_m2": -1.17, "asymmetry": 0.12, "isotope": "45Sc", "quadrupole_coupling_size_MHz": 6.22, "highest_NQR_line_MHz": 1.33}, "Ni": {"Vzz_1e21_V_per_m2": 3.97, "asymmetry": 0.0, "isotope": "61Ni", "quadrupole_coupling_size_MHz": 15.6, "highest_NQR_line_MHz": 7.78}, "Ir1": {"Vzz_1e21_V_per_m2": 16.1, "asymmetry": 0.9, "Vzz_axis": "along c", "isotope": "191Ir", "quadrupole_coupling_size_MHz": 318, "highest_NQR_line_MHz": 179}, "Ir2": {"Vzz_1e21_V_per_m2": -5.23, "asymmetry": 0.15, "Vzz_axis": "at right angles to c", "isotope": "191Ir", "quadrupole_coupling_size_MHz": 103, "highest_NQR_line_MHz": 51.8}, "B": {"Vzz_1e21_V_per_m2": 0.32, "asymmetry": 0.0, "isotope": "11B", "quadrupole_coupling_size_MHz": 0.312, "highest_NQR_line_MHz": 0.156}}}, "ground_state": {"method": "r²SCAN", "program": "our DFT code", "energy_above_hull_meV_per_atom": 28, "magnetic_order": "antiferromagnetic"}, "notes_on_the_results": {"notes": ["By Löwdin's projections in our DFT code, Ir1's d orbitals hold 7.88 electrons, and dxy + dx²−y² − (dxz + dyz)/2 − dz² is +0.10, with z along the axis of Vzz; Ir2's d orbitals hold 7.96 electrons, and dxy + dx²−y² − (dxz + dyz)/2 − dz² is +0.07, with z along the axis of Vzz. These counts move charge from anions to cations, so they compare only between sites with like neighbours, and to about 0.03 electron. A positive imbalance makes Vzz more positive, but uneven p orbitals, which aren't counted, often outweigh it.", "The gradient at Ir1 and Ir2 is less sure than the known error says.", "The gradient at Ni is less sure than the known error says. In our repeats of gradients over 0.3 × 10²¹ V/m² that passed our other checks, our DFT code's and VASP's sizes differed by over a quarter at 17 of 48 sites of Ni, against 4% of the sites of most other elements.", "At Sc, Ni and B, a coarser mesh of k-points may change the gradient by up to a quarter, or by 0.04 × 10²¹ V/m² where it is small.", "Where the asymmetry is near 1, Vzz's sign and axis say little."]}, "run_times": {"this_property": ["Our DFT code, r²SCAN single point with electric field gradients (40 atoms, 192 k-points, spin-polarised): 99 s on 16 vCPUs (Intel Xeon).", "Our DFT code, r²SCAN single point with electric field gradients on a coarser k-mesh as a check (40 atoms, 175 k-points, spin-polarised): 1.8 min on 16 vCPUs (Intel Xeon).", "Our DFT code, r²SCAN single point (40 atoms, 200 k-points, spin-polarised): 2.5 min on 16 vCPUs (AMD EPYC).", "Together these used 96 vCPU-minutes."]}}